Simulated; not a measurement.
{"formula": "CdIn2Te4", "space_group": "I-4", "property": "relaxed structure and ground state", "method": {"name": "LAK", "program": "VASP 6.6.1", "in_general": "The crystal is relaxed with density functional theory in VASP, a plane-wave PAW code, using LAK, a meta-GGA functional, with spin. DFT starts from a learned potential's guess (PET-MAD or PET-OMat) where that lies near the starting structure, and from the starting structure too where the guess goes far. A few collinear magnetic orders are tried wherever a moment survives, and the relaxation keeps the starting symmetry unless such an order lowers it. All this is at 0 K, for perfectly ordered crystals, without zero-point energy, spin–orbit coupling, a Hubbard U or long-range dispersion forces. VASP gives the energies, forces and stresses, and our own optimiser moves the atoms and the cell, with the stress corrected for the finite cutoff.", "caveats": ["Spin–orbit coupling, which is left out, may narrow this gap. In our tests on 257 tellurides, pooled over methods from PBE and r²SCAN to hybrids and G₀W₀, it took 0.2 eV off the gap in the median, and up to 0.6."]}, "values": {"volume_Å3_per_atom": 38.71, "density_g_per_cm3": 5.22, "formation_energy_eV_per_atom": -0.559, "band_gap_eV": 1.34, "least_direct_gap_eV": 1.34, "magnetic_order": "none"}, "structure": {"cell": {"a": 6.495, "c": 12.846}, "sites": [["Cd", "2a", 0, 0, 0], ["In", "2b", 0, 0, 0.5], ["In", "2c", 0, 0.5, 0.25], ["Te", "8g", 0.2286, 0.2654, 0.6355]], "relaxed_in": "LAK", "starting_structure": "a measured one from the Crystallography Open Database", "before_relaxation": {"space_group": "I-4", "cell": {"a": 6.205, "c": 12.401}, "sites": [["Cd", "2a", 0, 0, 0], ["In", "2b", 0, 0, 0.5], ["In", "2c", 0, 0.5, 0.25], ["Te", "8g", 0.24, 0.26, 0.63]]}}, "measured": ["Measured at an unlisted temperature: a = 6.205 Å and c = 12.401 Å (Hahn et al., Zeitschrift für anorganische und allgemeine Chemie 279, 241, 1955; COD 1537379). The relaxed volume is 13.5% larger. In the measured cell, the relaxed fractional coordinates put every atom within 0.11 Å of its measured place."], "notes_on_the_results": {"notes": ["Relaxed CdIn₂Te₄: space group I-4, 7 atoms in the primitive cell, 38.71 Å³ per atom, 5.22 g/cm³", "Neighbours: Cd has 4 Te at 2.91 Å [CdTe₄ tetrahedron]. In1 has 4 Te at 2.86 Å [InTe₄ tetrahedron, angles 105 to 112°]. In2 has 4 Te at 2.87 Å [InTe₄ tetrahedron, angles 105 to 118°]. Te has 2 In at 2.86 and 2.87 Å and 1 Cd at 2.91 Å.", "Formation energy: −0.559 eV per atom, from hcp Cd (space group P6_3/mmc), tetragonal In (space group I4/mmm) and trigonal Te (space group P3_121).", "Magnetism: no moments survive from a start with parallel spins.", "Band gap (LAK): 1.34 eV, direct, at Γ. Spin–orbit coupling, which is left out, may narrow this gap. In our tests on 257 tellurides, pooled over methods from PBE and r²SCAN to hybrids and G₀W₀, it took 0.2 eV off the gap in the median, and up to 0.6."]}, "run_times": {"this_calculation": ["VASP, LAK single point (7 atoms, 16 k-points, spin-polarised, light settings): 77 s on 4 vCPUs (AMD EPYC).", "The learned potential PET-OMat, finite-difference Hessian to precondition DFT's relaxation, 2 runs (7 atoms): 6 s each on 4 vCPUs (AMD EPYC).", "VASP, LAK relaxation (7 atoms, 16 k-points, 4 steps): 2.4 min on 4 vCPUs (AMD EPYC).", "VASP, LAK relaxation (7 atoms, 75 k-points, 4 steps): 3.8 min on 16 vCPUs (AMD EPYC).", "VASP, LAK single point with band energies (7 atoms, 32 k-points, bands at 62 k-points): 4.8 min on 4 vCPUs (AMD EPYC).", "Together these used 96 vCPU-minutes."]}}